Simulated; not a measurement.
{"formula": "CsFeI3", "space_group": "C2/c", "property": "refractive index and optical absorption", "method": {"name": "r²SCAN+U+rVV10 by independent particles, moved to HSE06's gap, without excitons, local fields, phonons or spin–orbit coupling", "program": "dft", "known_error": "We have no test on magnets, and in our tests on 54 other crystals with direct gaps over 1.2 eV, it missed the refractive index measured below the gap by 3% on average."}, "notes": ["In a magnet one shift for all transitions is crude, and those within an ion's own shell, which colour many such crystals, are missing. If p, d or f levels of I form a band edge, spin–orbit coupling mixes them, which can brighten a weak or forbidden transition, though not one that parity forbids, and can shrink the spread between polarisations.", "Spin–orbit coupling, which is left out, narrows the band gap by an estimated 0.17 eV, and may move the onsets by as much.", "The onsets share the error of HSE06's gap. In our tests on 44 magnetic insulators of 3d metals, HSE06 missed the measured gap, mostly an edge of absorption, by 0.7 eV on average, and was usually too wide.", "The remaining notes are on the crystal's structure and ground state.", "In our tests on five chlorides and bromides, the gap in r²SCAN with a U was up to 1.5 eV too narrow.", "With spin–orbit coupling a gap in r²SCAN+U+rVV10 is usually too narrow, so it needn't be nearer the real one than the gap without.", "r²SCAN+U+rVV10 can choose the wrong magnetic order, or give one to a crystal that really has none.", "With a U, an order of the d orbitals can distort a crystal far more than it really does."], "caution": "The crystal's structure or ground state is in some doubt; see the notes after the results.", "values": {"refractive_index_at_long_wavelengths": 2.01, "electronic_permittivity": 4.06, "refractive_index_at_589_nm": 2.09, "refractive_index_at_589_nm_by_polarisation": {"at 35° from a": 2.07, "along b": 2.07, "at 34° from c": 2.13}, "birefringence_at_long_wavelengths": 0.046, "birefringence_at_589_nm": 0.061, "abbe_number": 18, "onset_of_direct_absorption_at_1_per_μm_eV": 3.47, "onset_above_band_gap_eV": 0.15, "onset_of_direct_absorption_at_10_per_μm_eV": 3.81, "direct_absorption_at_589_nm_per_μm": 0, "efficiency_of_an_ideal_solar_cell_0.5_μm_thick_by_direct_absorption_percent": 1.2}, "structure": {"cell": {"a": 8.067, "b": 14.073, "c": 6.804, "beta": 90.55}, "sites": [["Cs", "4e", 0, 0.3313, 0.25], ["Fe", "4a", 0, 0, 0], ["I", "4e", 0, 0.8356, 0.25], ["I", "8f", 0.246, 0.0809, 0.2618]], "relaxed_in": "r²SCAN+U+rVV10 (U = 2.5 eV on Fe)", "starting_structure": "a calculated one from the Materials Cloud three-dimensional crystals database, as copied in the data set Massive Atomic Diversity"}, "ground_state": {"method": "r²SCAN+U+rVV10", "program": "dft", "energy_above_hull_meV_per_atom": 0, "magnetic_order": "antiferromagnetic"}, "notes_on_the_results": {"notes": ["Every transition is moved up by 0.82 eV, which makes the least direct gap 3.46 eV, as in HSE06. The band gap in HSE06 is 3.33 eV, and without phonons nothing is absorbed between the two.", "The transition across r²SCAN+U+rVV10's least direct gap is weak: its Kane energy 2|p|²/m is 0.07 eV, as a mean over polarisations. The first transition at that point whose mean Kane energy is 1 eV or more lies 2.16 eV higher.", "Some polarisation reaches 1 per μm at 3.46 eV, and at 3.59 eV all of them do, a spread of 0.13 eV. The first polarisation lies along b and the last at 5° from c, 90° apart.", "Up to 10 eV, the mean ε₂, smoothed, has peaks of 2.5 at 4.0 eV and 8.1 at 7.2 eV.", "The remaining notes are on the crystal's structure and ground state.", "The crystal's relaxation began in space group P6_3/mmc with 10 atoms in the primitive cell, and didn't keep that symmetry.", "The ground state's band edges weren't searched for again with spin–orbit coupling, so its gap with that may be too wide."]}, "run_times": {"this_property": ["HSE06 single point with band energies (20 atoms, 12 k-points, bands at 7 k-points, spin-polarised): 76 s on 32 vCPUs (AMD EPYC).", "r²SCAN+U+rVV10 single point with independent-particle optics, 2 runs (20 atoms, 80 k-points, spin-polarised): 2.9 min (1 k-point for the optics, 71 empty bands) and 66 min (149 empty bands) on 16 vCPUs (AMD EPYC).", "Together these used 19 vCPU-hours."]}}